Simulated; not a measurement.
{"fragment": "OH", "formula": "HO", "covered_by": "Si*, 16 in the cell, or 15.3 a nm²", "face": "δ-Ni₂Si(100)", "about": "Part of a network of reactions for the thermal atomic layer deposition of Ni2Si on itself. The slab was cut from the crystal at rev-vdW-DF2's lattice (a = 5.016, b = 3.715, c = 7.040 Å), and is 6.9 Å thick, with its lowest 44% of atoms held and Ni outermost. In rev-vdW-DF2 it had the lowest surface energy, by only 1 to 3%, of 57 endings of 9 low-index faces that aren't polar, each in its smallest cell, at chemical potentials midway between those of the film's equilibria with its two neighbouring solids. In rev-vdW-DF2's tests of this slab with Cl, CO and an adatom, a finer k-mesh than the energies' moved an energy of adsorption by up to 0.007 eV (0.5%), a wider cell (where the site was the same) by 0.009 eV (0.7%), and more held layers by 0.07 eV (5.0%), where the percentages are of those energies' mean size. The film is taken to be this form of the crystal, though it may grow in another, or be amorphous.", "method": "Plane-wave PAW DFT in our DFT code. rev-vdW-DF2 made the structures and vibrations, from starts that learned potentials proposed, and r²SCAN+rVV10, optB88-vdW and RPBE are single points on those structures. optB88-vdW is close kin to rev-vdW-DF2, so their agreement shows little. RPBE has no dispersion, so it binds large fragments too weakly, to the slab and to each other. A star marks what is adsorbed. Energies are electronic, with no zero-point energy unless they say so. PET-MAD ran with D3 dispersion. The slab is Ni48Si24, with its lowest 32 atoms held, in a cell of 1.05 nm² by 25 Å, with a dipole correction. Its k-mesh is 2×2 shifted for structures and 3×3 for energies, which are extrapolated from a Gaussian smearing of 0.2 eV. Each energy had a search for lower electronic states. rev-vdW-DF2's also tested for a magnet, and the other methods have spin only where it found one. In a bond or a structure the slab's atoms are marked (s) and the layer's (l), and z is from the slab's highest atom under the layer alone. Atoms count as bonded within 1.22 times the sum of their covalent radii plus 0.1 Å, and hollows of different stacking aren't told apart. Wavenumbers are with the slab held still, so by the reduced mass the stretch of a bond to one of its atoms is too low, by up to about half where that atom is much the lighter. The layer is held still too, so the stretch of a heavy atom's bond to one of its light atoms can be several times too low. The layer serves as the surface. Its atoms stay near their places in the lowest arrangement found in which all touch the slab, and none of the slab's moves by over about 1.8 Å. Each energy is taken against that layer alone. Whatever the equation names is added to the whole layer. Whether such a layer would form, or last at a process's temperature, isn't tested here.", "the_layer_alone_in_rev-vdW-DF2": {"copies_by_their_bonds": {"Si to 3 Ni and 2 Si": 5, "Si to 1 Ni": 4, "Si to 2 Ni": 3, "Si to 2 Ni and 1 Si": 2, "Si to 3 Ni and 3 Si": 1, "Si to 3 Ni": 1}, "contacts_of_bonding_length_between_copies": {"Si–Si": 23}}, "known_errors": ["Against 9 binding energies of H, O and small molecules on Ru, Rh and Ir, derived from measurements, the mean absolute error was 0.33 eV (29% of the mean size) in rev-vdW-DF2, 0.49 (43%) in r²SCAN+rVV10, 0.33 (29%) in optB88-vdW and 0.29 (25%) in RPBE. In rev-vdW-DF2, all of them were too strong. RPBE's error is mostly that of NH₃ and two alkanes, which it binds too weakly or not at all. In rev-vdW-DF2, 7 differences between them of over 0.2 eV (0.61 on average) were 25% off, and 100% had the right sign. So rev-vdW-DF2 missed our pass mark (0.2 eV and 25%, with differences under 50% off and 85% right in sign). Trends between faces are barely tested. No measured case had a halogen, a precursor or a large ligand, or was on Mo or a compound.", "That check is of clean faces. Among spectators only two values were checked, water's binding among O on Ru and CO's barrier to burning among O on Rh (with 0.44 of a layer, against the measured 0.5), and the mean absolute error was 0.18 eV (20% of the mean size) in rev-vdW-DF2, 0.33 (37%) in r²SCAN+rVV10, 0.18 (21%) in optB88-vdW and 0.27 (30%) in RPBE. These are too few for a pass.", "A lower arrangement may exist. A fragment that is no step's reactant has seldom had such a start.", "Of 161 random states and tops on covered faces, a search twice as long from another seed found one lower by over 0.1 eV for 29 (18%), by 1.12 eV at most, and only a higher one for 25. It found one for 1 of the 2 that had none.", "In 14 random cases with no spin in the narrower cells, VASP's r²SCAN+rVV10 gave the saddles' heights over their two ends within 0.008 eV of this program's on average (1.0% of their mean size), and 0.04 eV at worst."], "search": "The learned potential PET-MAD relaxed 32 starts, and then 16 changes to the lowest. Another learned potential relaxed the lowest again, with more starts. DFT relaxed 4 of the proposed structures.", "reaction": "H2O(g) → OH* + 0.5 H2(g)", "its_energy_eV": {"covered": {"rev-vdW-DF2": -1.1, "r²SCAN+rVV10": -1.15, "optB88-vdW": -1.19, "RPBE": -0.79, "range": "0.40 eV, 38% of their mean size (0.09 eV without RPBE)", "signs": "agree"}, "clean": {"rev-vdW-DF2": -0.66, "r²SCAN+rVV10": -0.8, "optB88-vdW": -0.7, "RPBE": -0.26}}, "rise_from_the_clean_face_eV": {"rev-vdW-DF2": -0.44, "r²SCAN+rVV10": -0.36, "optB88-vdW": -0.49, "RPBE": -0.53, "range": "0.17 eV, 37% of their mean size (0.13 eV without RPBE)", "signs": "agree"}, "in_rev-vdW-DF2": {"bonded": "O to 1 Si", "bonded_on_the_clean_face": "O to 1 Ni and 1 Si", "bonds_to_the_slab_Å": {"O1–Si(l)": [1.69]}, "own_bonds_Å": {"O1–H2": 0.97}, "bader_charge_e": -0.82, "bader_charges_e": {"O1": -1.38, "H2": 0.56}, "work_function_eV": {"the_layer_alone": 4.84, "with_it": 4.68}, "structure_Å": "O1 0.00 0.00 3.00; H2 -0.37 -0.18 3.89; Si(l) -0.36 -1.17 1.84"}, "run_times": ["a search for a fragment's layers with the learned potential PET-MAD (97 atoms): 3,870 s on 16 vCPUs (AMD EPYC).", "anneals by molecular dynamics, and relaxations with a learned potential, and not DFT (88 atoms): 92 s on one shared H100.", "relaxations with a learned potential, and not DFT, 2 runs (88 to 90 atoms): 1 to 9 s each on one shared H100.", "rev-vdW-DF2 relaxation of a slab in our DFT code, 9 runs (88 to 90 atoms): 44 to 247 s each on 16 vCPUs (AMD EPYC, Intel Xeon).", "rev-vdW-DF2 single point on a slab in our DFT code, with a search for lower electronic states, 4 runs (88 to 90 atoms): 24 to 1,283 s each on 16 vCPUs (AMD EPYC, Intel Xeon).", "a search for a fragment's poses with the learned potential PET-MAD (90 atoms): 273 s on 16 vCPUs (Intel Xeon).", "r²SCAN+rVV10 single point on a slab in our DFT code, with a search for lower electronic states, 2 runs (88 to 90 atoms): 172 to 180 s each on 16 vCPUs (AMD EPYC).", "optB88-vdW single point on a slab in our DFT code, with a search for lower electronic states, 2 runs (88 to 90 atoms): 46 to 77 s each on 16 vCPUs (AMD EPYC).", "RPBE single point on a slab in our DFT code, with a search for lower electronic states, 2 runs (88 to 90 atoms): 37 to 42 s each on 16 vCPUs (AMD EPYC).", "rev-vdW-DF2 force constants of an adsorbate by finite differences in our DFT code (90 atoms): 216 s on 16 vCPUs (AMD EPYC)."]}